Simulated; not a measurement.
{"formula": "NaPbVO5", "space_group": "C2/c", "property": "Bader charges", "method": {"name": "r²SCAN, with Bader's analysis of the density", "program": "our DFT code", "known_error": "In our tests on over 100 crystals, our DFT code's and VASP's mean charges of an element differed by 0.01 e in the median, and by about 0.3 e at most, in perchlorates, where our DFT code's match a calculation with all the electrons."}, "notes": ["A Bader charge is not an oxidation state: in a salt it's usually smaller, and in an alloy it also counts how the atoms share the space.", "Our own script averages the atoms' charges, and gives any maximum of the density on a bond between two like atoms of a non-metal or metalloid to those atoms.", "The values leave out spin–orbit coupling.", "The remaining notes are on the crystal's structure and ground state.", "The gap in r²SCAN is typically 20 to 30% too narrow, by our tests."], "values": {"mean_charges_e": {"Na": 0.91, "Pb": 2.23, "V": 2.27, "O": -1.08}, "mean_basin_volumes_Å3": {"Na": 9.2, "Pb": 13.7, "V": 7.5, "O": 16.3}}, "structure": {"cell": {"a": 7.06, "b": 9.318, "c": 7.397, "beta": 112.87}, "sites": [["Na", "4e", 0, 0.3375, 0.25], ["Pb", "4a", 0, 0, 0], ["V", "4e", 0, 0.6779, 0.25], ["O", "4e", 0, 0.0945, 0.25], ["O", "8f", 0.1146, 0.2135, 0.635], ["O", "8f", 0.1748, 0.4329, 0.9173]], "relaxed_in": "r²SCAN", "starting_structure": "a calculated one from the Alexandria database"}, "ground_state": {"method": "r²SCAN", "program": "our DFT code", "energy_above_hull_meV_per_atom": 18, "magnetic_order": "none"}, "run_times": {"this_property": ["Our DFT code, r²SCAN single point with Bader charges (16 atoms, 175 k-points): 9 s on 16 vCPUs (Intel Xeon)."]}}